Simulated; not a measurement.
{"formula": "La6Ge2PN", "space_group": "P2_1/c", "property": "magnetic ground state among collinear orders", "method": {"name": "r²SCAN+rVV10", "program": "dft", "known_error": "On metals with no moment on V to Ni or in an f shell in our tests, it told rightly whether a magnet has a net moment or is an antiferromagnet in 4 of 7, gave moments to 7 of 18 that have no magnetic order, and made weak magnets' moments several times too large. Its competing phases and elements may have used any of our builds. Put on one zero, their energies agreed within 0.13 meV per atom in nine of ten, but about one magnetic run in fifty ended in another state."}, "notes": ["The moments are spins alone, and a site's is that within a sphere whose radius is about 0.4 of its atom's shortest bond.", "A label such as La1 counts that element's sites, in the structure's order.", "The polarisation is averaged over about 0.1 eV.", "r²SCAN+rVV10 can give a metal moments that are too large, or that the real one lacks, and can choose the wrong order."], "caution": "Some of these results are doubtful; see the notes after them.", "structure": {"cell": {"a": 6.788, "b": 7.912, "c": 12.511, "beta": 123.48}, "sites": [["La", "4e", 0.1225, 0.1682, 0.443], ["La", "4e", 0.285, 0.7024, 0.4395], ["La", "4e", 0.3938, 0.0341, 0.266], ["Ge", "4e", 0.1921, 0.1082, 0.7548], ["P", "2a", 0, 0, 0], ["N", "2d", 0.5, 0, 0.5]], "relaxed_in": "r²SCAN+rVV10", "starting_structure": "a calculated one from the Alexandria database"}, "values": {"magnetic_order": "ferromagnetic", "kind_of_order_is_decided_in_this_method": false, "net_moment_μB_per_formula_unit": 3.94, "magnetisation_T": 0.16, "site_moments_μB": {"La1": 0.16, "La2": 0.14, "La3": 0.16}, "spin_polarisation_at_fermi_level_percent": 48, "list_of_orders": [{"order": "parallel spins", "energy_meV_per_magnetic_atom": 0}, {"order": "parallel spins (0.1 μB on La)", "energy_meV_per_magnetic_atom": 3.5}, {"order": "parallel spins (0.2 μB on only 1/8 of the La)", "energy_meV_per_magnetic_atom": 4.1}]}, "ground_state": {"method": "r²SCAN+rVV10", "program": "dft", "energy_above_hull_meV_per_atom": 42}, "notes_on_the_results": {"notes": ["By their coarse meshes of k-points, the list's energies can be several meV off.", "The magnetic order is undecided, since the lowest states are too close to rank with confidence. One of them has a net moment of 2.0 μB per formula unit, and the values are for another. The pairs that N bridges at over 140° are La–N–La at 5.23 Å (180°) and 5.30 Å (180°).", "No state is clearly lower than this one, of those found from 53 collinear starts. The list's distances and energies, per La, are from rougher runs with fewer k-points, on the structure relaxed from parallel spins. With the two compared states relaxed and with the full k-points, the best other state, which has no moments, lies 33 meV per La higher. Most of the moment lies outside the spheres of the atoms that count as magnetic, so these energies aren't couplings between those atoms' spins. The list leaves out further states, from +5.8 up. One rougher run, whose opposed spins are slight within the atomic spheres, ended 0.9 meV per La below parallel spins, and isn't counted among the other states. So parallel spins may lead by less or not at all.", "The minority spin has a gap of 0.78 eV, with the Fermi level within 0.05 eV of its upper edge."]}}